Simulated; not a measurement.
{"formula": "V4Mn2Al3C3", "space_group": "C2/c", "property": "magnetic ground state among collinear orders", "method": {"name": "r²SCAN", "program": "dft", "known_error": "On metals of V to Ni other than oxides and halides in our tests, it told rightly whether a magnet has a net moment or is an antiferromagnet in 82 of 96, made strong magnets' net moments 14% too large on average, and gave moments to 13 of 22 that have no magnetic order. Its competing phases and elements may have used any of our builds. Put on one zero, their energies agreed within 0.13 meV per atom in nine of ten, but about one magnetic run in fifty ended in another state."}, "notes": ["The moments are spins alone, and a site's is that within a sphere whose radius is about 0.4 of its atom's shortest bond.", "A label such as Al1 counts that element's sites, in the structure's order.", "Moments that are too large can reverse the polarisation's sign, as they do in iron.", "In our tests r²SCAN made most magnetic metals' net moments too large, a few by over half. A weak moment can be several times too large, and even a large one may not be real."], "caution": "Some of these results are doubtful; see the notes after them.", "values": {"magnetic_order": "ferromagnetic", "kind_of_order_is_decided_in_this_method": true, "net_moment_μB_per_formula_unit": 5.07, "magnetisation_T": 0.42, "site_moments_μB": {"Mn": 2.6, "Al1": -0.05, "Al2": -0.05, "C1": -0.04, "C2": -0.06}, "spin_polarisation_at_fermi_level_percent": -29, "list_of_orders": [{"order": "parallel spins", "energy_meV_per_magnetic_atom": 0}, {"order": "spins opposed in all of the Mn–Mn pairs at 2.86 Å, none at 4.09 Å and none at 4.19 Å", "energy_meV_per_magnetic_atom": 49}, {"order": "spins opposed in none of the Mn–Mn pairs at 2.86 Å, none at 4.09 Å and all at 4.19 Å", "energy_meV_per_magnetic_atom": 62}, {"order": "spins opposed in all of the Mn–Mn pairs at 2.86 Å, half at 4.09 Å and none at 4.19 Å", "energy_meV_per_magnetic_atom": 94}]}, "structure": {"cell": {"a": 8.66, "b": 4.983, "c": 13.372, "beta": 102.61}, "sites": [["V", "8f", 0.1117, 0.0862, 0.0847], ["V", "8f", 0.2227, 0.0825, 0.4153], ["Mn", "8f", 0.052, 0.4176, 0.9104], ["Al", "4e", 0, 0.9181, 0.25], ["Al", "8f", 0.1664, 0.4182, 0.2502], ["C", "4c", 0.25, 0.25, 0], ["C", "8f", 0.0839, 0.2485, 0.5]], "relaxed_in": "r²SCAN", "starting_structure": "a calculated one from the Open Quantum Materials Database"}, "ground_state": {"method": "r²SCAN", "program": "dft", "energy_above_hull_meV_per_atom": 74}, "notes_on_the_results": {"notes": ["By their coarse meshes of k-points, the list's energies can be several meV off.", "The polarisation is averaged over about 0.1 eV, and is negative since it favours the minority spin.", "This is the lowest state found from 17 collinear starts. The list's distances and energies, per Mn, are from rougher runs with fewer k-points, on the structure relaxed from parallel spins. With the two compared states relaxed and with the full k-points, the best other state lies 41 meV per Mn higher. The list leaves out further states, from +103 up."]}}